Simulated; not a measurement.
{"formula": "TaFeCoAl", "space_group": "F-43m", "property": "relaxed structure and formation energy", "method": {"name": "r²SCAN", "program": "dft", "known_error": "On magnetic metals in our tests, it missed measured formation enthalpies by 0.08 eV per atom and volumes by 2% on average. Its competing phases and elements may have used any of our builds. Put on one zero, their energies agreed within 0.13 meV per atom in nine of ten, but about one magnetic run in fifty ended in another state."}, "notes": ["A learned potential took the relaxation's first steps, and DFT finished it. No distortion of lower symmetry was looked for, except any that an order of spins or orbitals brings, so the crystal may be unstable against one.", "The values with spin–orbit coupling rest on a further run, with no atom moved and the spins started along c. All the others leave it out.", "The hull is built from a list of measured and predicted phases of these elements, in the same method. Most of those were relaxed by a learned potential and then loosely by DFT, which in a few left the potential's cell as it was.", "In our tests the cohesive energies of 22 transition metals missed by 0.4 eV per atom on average, and a compound carries its elements' errors in proportion.", "The states at the Fermi level are averaged over about 0.1 eV.", "Our list of phases has no other structure of this formula, so none was compared.", "r²SCAN puts the magnetic metals Cr, Fe and Co too low in energy beside many of their compounds, so one that has been made can seem unstable, most of all where that element is among its competing phases. In our tests, the formation energies of CoSb, Co₂P, Zr₂Co, HfCo₂, FeGe, FeSi and Cr₃Si lay about 0.1 to 0.2 eV per atom above measured ones, but those of Pt's alloys with Cr or Fe (CrPt₃, FePt, FePt₃ and Fe₃Pt) lay about as far below.", "r²SCAN can give a metal moments that are too large, or that the real one lacks, and can choose the wrong order."], "caution": "Some of these results are doubtful; see the notes after them.", "structure": {"cell": {"a": 5.928}, "sites": [["Ta", "4a", 0, 0, 0], ["Fe", "4c", 0.25, 0.25, 0.25], ["Co", "4d", 0.75, 0.75, 0.75], ["Al", "4b", 0.5, 0.5, 0.5]], "relaxed_in": "r²SCAN", "before_relaxation": {"source": "a calculated one from the Open Quantum Materials Database", "space_group": "F-43m", "cell": {"a": 5.921}, "sites": [["Ta", "4a", 0, 0, 0], ["Fe", "4c", 0.25, 0.25, 0.25], ["Co", "4d", 0.75, 0.75, 0.75], ["Al", "4b", 0.5, 0.5, 0.5]]}}, "values": {"formation_energy_eV_per_atom": -0.38, "energy_above_hull_meV_per_atom": 15, "cohesive_energy_eV_per_atom": 5.61, "band_gap_eV": 0.0, "states_at_fermi_level_per_eV_per_atom": 0.26, "unenhanced_sommerfeld_coefficient_mJ_per_K2_per_mol_of_atoms": 0.61, "density_g_per_cm3": 10.29, "volume_Å3_per_atom": 13.02, "magnetic_order": "antiferromagnetic", "kind_of_order_is_decided_in_this_method": true, "net_moment_μB_per_formula_unit": 0.0, "formation_energy_with_spin_orbit_eV_per_atom": -0.382, "band_gap_with_spin_orbit_eV": 0.0, "states_at_fermi_level_with_spin_orbit_per_eV_per_atom": 0.26, "dimensions_of_bonding": 3, "is_polar": false, "nearest_neighbours_Å": {"Fe–Al": 2.57, "Ta–Co": 2.57, "Ta–Fe": 2.57}, "neighbours": {"Ta": "4 Fe at 2.57 Å, 4 Co at 2.57 Å and 6 Al at 2.96 Å", "Fe": "4 Al at 2.57 Å, 4 Ta at 2.57 Å and 6 Co at 2.96 Å", "Co": "4 Ta at 2.57 Å, 4 Al at 2.57 Å and 6 Fe at 2.96 Å", "Al": "4 Fe at 2.57 Å, 4 Co at 2.57 Å and 6 Ta at 2.96 Å"}, "lowest_mixture_of_other_formulas": [{"formula": "Co2TaAl", "space_group": "Fm-3m", "share_of_atoms": 0.5, "formation_energy_eV_per_atom": -0.5, "structure_is_from": "the Materials Project"}, {"formula": "Fe2TaAl", "space_group": "Fm-3m", "share_of_atoms": 0.5, "formation_energy_eV_per_atom": -0.289, "structure_is_from": "the Materials Project"}], "energy_above_that_mixture_meV_per_atom": 15}, "notes_on_the_results": {"notes": ["The formation energy is relative to bcc Ta, ferromagnetic bcc Fe, ferromagnetic fcc Co (lower in r²SCAN than its usual form) and fcc Al.", "In its magnetic order, a distortion strains the crystal by up to 2.2%, which is averaged out in the structure that is given.", "Its electrons could fill whole bands, but these overlap the next by at least 1.49 eV."]}, "run_times": {"relaxation_and_ground_state": ["The learned potential PET-OMat, first guess at the structure, which DFT may not use (4 atoms): 11 s on 4 vCPUs (Intel Xeon).", "r²SCAN single point, 19 runs: from 6 s (4 atoms, 1,024 k-points, light settings) to 42 s (8 atoms, 864 k-points, spin-polarised) on 4 vCPUs (AMD EPYC), summing to 6.0 min.", "r²SCAN single point (16 atoms, 256 k-points, spin-polarised, light settings): 19 s on 16 vCPUs (AMD EPYC).", "r²SCAN relaxation, 2 runs (4 atoms, 9×9×9 k-mesh, spin-polarised): 11 s (4 steps) and 12 s (5 steps) on 4 vCPUs (AMD EPYC).", "r²SCAN relaxation, 4 runs (spin-polarised): from 12 s (4 atoms, 16×16×16 k-mesh, 4 steps) to 16 s (8 atoms, 360 k-points, 6 steps) on 16 vCPUs (AMD EPYC), summing to 58 s.", "r²SCAN single point with band energies (8 atoms, 864 k-points, bands at 207 k-points, spin-polarised): 21 s on 16 vCPUs (AMD EPYC).", "r²SCAN single point with density of states (8 atoms, 245 k-points, 1,960-point k-mesh for the density of states, spin-polarised): 15 s on 16 vCPUs (AMD EPYC).", "r²SCAN+SOC single point with density of states (8 atoms, 245 k-points, 1,960-point k-mesh for the density of states): 28 s on 16 vCPUs (AMD EPYC).", "Together these used 64 vCPU-minutes."]}}